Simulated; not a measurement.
{"material": "amorphous SiO₂/largely crystalline HfO₂ with an oxide layer of 75% Gd and 25% Ra", "family": "dipole layers between amorphous silica and largely crystalline hafnia", "design": {"dopant": "Gd", "codopant": "Ra", "share": 25}, "added_cations_1e14_per_cm2": {"Gd": 5.44, "Ra": 1.81}, "method": "Learned potentials made this structure. NEP89 quenched the two films, and PET-MAD relaxed them, and then, with every mass set to 25 u, melted the middle of the stack at 5000 K, held it at 3200 K for 4.5 ps, cooled it to 1400 K in 9 ps and then to 100 K, and relaxed it. r²SCAN in VASP at 420 eV (PAW, Γ point, dipole correction) then relaxed it for up to 12 steps, towards 0.12 eV/Å. Atoms tagged 0 stayed where the potentials put them, and those tagged 2 moved as one body. A threshold shift is the vacuum step of a blank, which is the same stack with a layer of HfO₂, less this stack's. The learned potential is poor for open 4f shells, so it melted Y in place of Gd, and only the DFT relaxation tells the two apart. There Gd is trivalent, with its 4f electrons held in the core, so their levels are left out of the gap. Our DFT code has no PAW file of Eu, Gd or Yb with 4f in the core, so VASP calculated these cells. The undoped ones are our DFT code's.", "check_against_measurements": "This method missed its check: for six elements, differences between mean shifts were 0.32 V off, where 0.25 was allowed and predicting no change gives 0.44. That supports a large change's direction, and not its size. The other quantities are unchecked. Measured with Gd alone, in other stacks: about −0.35 V from a cap of unknown dose, though +0.11 V without the gate's silicon overlayer (Caraveo-Frescas et al., Applied Physics Letters, 2012). No measured shift was compared for Ra.", "limits": "There is no silicon channel, gate metal or fixed charge, and the layer was put at the interface by hand. The potentials have no explicit long-range electrostatics. PET-MAD's energies favour large dipoles more than r²SCAN's do, so it probably exaggerates differences between layers. The slab's free faces can set its gap. The melt's height is fixed by an assumed volume for each oxide, which the added thickness mostly repeats.", "note": "This is one small glass. Its step scatters from glass to glass by 0.6 to 1.2 V, depending on the layer, so only the mean of many is a prediction. A state's shares are of its weight inside VASP's PAW spheres, and another division would give other shares.", "zero_of_the_shifts": "The blank only adds HfO₂ to HfO₂, which should shift nothing, yet its vacuum step lies 0.26 ± 0.05 V from that of the stack with no layer, for an unknown cause. So the zero of these shifts is unsure by about that much, and those from the blank were mostly more negative than the measured ones.", "threshold_shift_of_all_cells_V": {"mean": -0.665, "standard_error": 0.073, "cells": 128, "mean_from_the_stack_with_no_layer": -0.4}, "r2SCAN": {"vacuum_step_hafnia_less_silica_eV": -0.49, "slab_gap_eV": 4.137, "highest_filled_state_shares": {"O": 0.85, "Si": 0.0, "Hf": 0.03, "Ra": 0.08, "Gd": 0.03}, "lowest_empty_state_shares": {"O": 0.38, "Si": 0.17, "Hf": 0.19, "Ra": 0.03, "Gd": 0.24}, "threshold_shift_V": -0.277, "largest_force_left_eV_per_angstrom": 0.112, "dopants": {"Gd": {"effective_coordination_number": 5.33, "oxygen_bond_angstrom": 2.276, "share_of_its_oxygens_on_Si": 0.36, "share_of_its_oxygens_on_Hf": 0.6}, "Ra": {"effective_coordination_number": 5.59, "oxygen_bond_angstrom": 2.751, "share_of_its_oxygens_on_Si": 0.45, "share_of_its_oxygens_on_Hf": 0.64}}, "Si_O_Si_bridges": 43, "oxygens_on_one_Si": 10, "O_O_bonds": 0}, "structure_from_the_learned_potentials": {"cell_angstrom": [10.5, 10.5, 30.0], "elements": "O Si Si O O Si Si O O Si O O O O O O Si Si O O O O O Si O O O O O Si O O Si Si Si O O O O O Si O Si O O Si O Si O O O O O O Si Si Si O Si O Si O O O O O Si Si Si O O O O O Hf O O O O O Hf O Hf O Hf O O O O Hf O O O O O Hf O Hf Hf O Hf O O Hf Hf O O O O Hf O O Hf O O Hf Hf O Hf Hf O Hf Hf O O O Hf O O O O Hf O Hf O O Hf Hf O O O O O O Ra O Gd O O O O Gd O Gd Gd O Ra O Gd O Gd O O", "tags": "1000100101101101111100110000111110100111001011001001100111001011001001112222122121212212112222211222212112121122122112121111112121122112221111111111111111111111111", "positions_angstrom": [[2.136, 2.692, 11.081], [0.858, 0.258, 6.821], [0.683, 7.931, 6.474], [0.767, 7.976, 8.104], [5.249, 5.389, 16.465], [5.648, 7.048, 6.728], [1.409, 3.101, 6.887], [1.853, 6.06, 15.058], [6.904, 7.275, 5.676], [3.284, 9.554, 14.898], [0.348, 9.252, 12.488], [8.52, 2.298, 8.349], [8.526, 2.414, 12.87], [6.755, 6.129, 14.607], [2.857, 6.079, 8.193], [6.368, 0.879, 13.241], [2.693, 6.159, 13.689], [5.355, 5.324, 14.826], [9.01, 7.667, 11.583], [1.942, 8.922, 10.508], [10.346, 3.455, 6.628], [1.143, 9.414, 5.94], [3.21, 0.56, 15.48], [9.543, 9.194, 11.495], [4.306, 6.373, 6.072], [8.108, 4.556, 7.128], [7.948, 8.412, 7.76], [8.141, 2.042, 5.876], [8.481, 10.261, 12.127], [7.899, 2.756, 9.754], [8.634, 5.128, 12.091], [1.901, 5.166, 10.257], [5.512, 7.871, 10.763], [8.178, 8.204, 6.14], [7.584, 1.172, 12.26], [1.36, 10.481, 8.344], [1.685, 6.778, 5.946], [4.887, 9.233, 15.056], [6.28, 8.957, 9.753], [2.182, 7.274, 12.622], [8.206, 0.493, 6.43], [6.148, 6.028, 7.876], [9.312, 3.635, 12.086], [6.993, 0.261, 7.524], [2.504, 2.354, 13.671], [1.921, 8.8, 12.175], [1.627, 2.932, 8.474], [8.802, 3.104, 6.953], [9.98, 9.495, 9.967], [5.395, 8.51, 7.458], [6.852, 3.969, 9.379], [9.263, 3.24, 10.524], [4.352, 6.855, 10.183], [9.749, 0.4, 6.944], [2.838, 5.842, 6.599], [2.325, 3.619, 9.775], [8.184, 6.35, 11.094], [6.646, 6.807, 11.396], [6.639, 9.308, 8.193], [1.596, 1.596, 6.254], [1.94, 3.339, 12.568], [2.412, 4.269, 6.314], [5.032, 8.658, 12.042], [7.214, 1.641, 10.718], [9.667, 7.594, 5.95], [8.064, 9.692, 5.435], [3.373, 5.697, 9.645], [0.899, 9.18, 9.195], [7.376, 5.182, 8.445], [8.326, 6.033, 9.499], [0.299, 3.628, 12.735], [3.895, 4.117, 9.541], [4.544, 6.585, 22.754], [4.214, 8.334, 24.565], [3.065, 10.085, 24.139], [7.023, 4.835, 24.518], [5.854, 6.604, 18.739], [9.467, 8.338, 24.562], [7.065, 10.088, 22.559], [8.555, 6.805, 18.676], [0.402, 1.335, 23.032], [0.664, 6.69, 19.018], [5.658, 4.834, 23.04], [8.321, 8.234, 20.727], [3.068, 3.084, 24.136], [1.77, 4.84, 24.515], [8.234, 4.48, 17.156], [7.071, 6.579, 22.557], [3.049, 4.772, 20.001], [7.082, 9.908, 20.368], [4.541, 3.085, 22.746], [4.54, 10.087, 22.754], [9.792, 6.588, 22.749], [1.769, 1.335, 24.505], [9.466, 4.84, 24.565], [2.102, 10.142, 20.359], [3.177, 6.815, 18.2], [8.321, 6.585, 24.142], [5.656, 1.337, 23.044], [9.464, 1.331, 24.56], [8.32, 3.086, 24.147], [8.613, 10.087, 19.066], [1.816, 3.089, 22.553], [1.711, 3.123, 20.436], [4.255, 4.862, 18.264], [7.072, 3.085, 22.561], [2.871, 1.591, 19.832], [9.792, 3.089, 22.757], [0.577, 1.368, 20.895], [9.826, 5.064, 18.812], [9.786, 10.085, 22.744], [7.025, 8.334, 24.511], [1.43, 7.045, 16.914], [1.816, 10.082, 22.552], [1.82, 6.584, 22.552], [6.847, 3.216, 20.438], [7.184, 6.518, 20.378], [4.21, 1.339, 24.565], [4.507, 8.256, 19.123], [3.068, 6.584, 24.14], [0.38, 3.325, 18.905], [7.177, 2.791, 17.295], [2.001, 6.524, 20.491], [10.39, 8.264, 17.138], [8.288, 4.762, 20.219], [0.734, 9.938, 19.01], [0.407, 4.839, 23.038], [0.592, 4.94, 20.915], [1.773, 8.337, 24.509], [0.966, 1.309, 17.025], [0.624, 8.312, 20.943], [8.319, 10.084, 24.141], [7.022, 1.339, 24.52], [9.85, 8.422, 19.296], [5.779, 8.312, 20.843], [4.212, 4.831, 24.56], [0.406, 8.338, 23.034], [5.654, 8.336, 23.04], [2.283, 8.595, 15.715], [3.148, 8.232, 20.612], [5.845, 4.924, 20.967], [6.063, 9.525, 18.578], [5.276, 3.852, 14.269], [5.74, 3.497, 18.68], [0.768, 3.472, 15.643], [5.582, 1.692, 16.428], [10.006, 1.265, 18.685], [2.63, 4.775, 12.854], [2.757, 9.675, 13.294], [7.536, 8.525, 15.636], [8.309, 1.223, 16.642], [6.63, 10.208, 16.601], [3.132, 3.584, 17.336], [7.313, 6.52, 16.831], [4.66, 1.848, 14.302], [4.298, 6.392, 14.072], [10.338, 10.047, 15.346], [8.044, 2.357, 19.042], [3.138, 1.345, 17.58], [3.409, 9.862, 18.666], [6.225, 8.103, 13.766], [6.212, 1.274, 20.867], [0.196, 5.454, 16.99]]}, "structure_after_r2SCAN": {"cell_angstrom": [10.5, 10.5, 30.0], "elements": "O Si Si O O Si Si O O Si O O O O O O Si Si O O O O O Si O O O O O Si O O Si Si Si O O O O O Si O Si O O Si O Si O O O O O O Si Si Si O Si O Si O O O O O Si Si Si O O O O O Hf O O O O O Hf O Hf O Hf O O O O Hf O O O O O Hf O Hf Hf O Hf O O Hf Hf O O O O Hf O O Hf O O Hf Hf O Hf Hf O Hf Hf O O O Hf O O O O Hf O Hf O O Hf Hf O O O O O O Ra O Gd O O O O Gd O Gd Gd O Ra O Gd O Gd O O", "tags": "1000100101101101111100110000111110100111001011001001100111001011001001112222122121212212112222211222212112121122122112121111112121122112221111111111111111111111111", "positions_angstrom": [[1.943, 2.708, 11.089], [0.858, 0.258, 6.821], [0.683, 7.931, 6.474], [0.767, 7.976, 8.104], [4.96, 5.304, 16.31], [5.648, 7.048, 6.728], [1.409, 3.101, 6.887], [1.551, 6.042, 14.994], [6.904, 7.275, 5.676], [3.02, 9.518, 14.861], [0.272, 9.322, 12.422], [8.52, 2.298, 8.349], [8.268, 2.461, 12.816], [6.483, 6.098, 14.451], [2.857, 6.079, 8.193], [6.218, 0.77, 13.14], [2.424, 6.144, 13.655], [5.095, 5.271, 14.67], [8.939, 7.712, 11.543], [1.919, 8.918, 10.48], [10.346, 3.455, 6.628], [1.143, 9.414, 5.94], [2.931, 0.522, 15.413], [9.476, 9.236, 11.435], [4.306, 6.373, 6.072], [8.108, 4.556, 7.128], [7.948, 8.412, 7.76], [8.141, 2.042, 5.876], [8.429, 10.319, 12.049], [7.853, 2.73, 9.737], [8.48, 5.161, 12.07], [1.81, 5.192, 10.211], [5.422, 7.909, 10.708], [8.178, 8.204, 6.14], [7.435, 1.151, 12.192], [1.36, 10.481, 8.344], [1.685, 6.778, 5.946], [4.58, 9.12, 15.095], [6.256, 8.981, 9.736], [1.965, 7.278, 12.588], [8.206, 0.493, 6.43], [6.148, 6.028, 7.876], [9.122, 3.658, 12.079], [6.993, 0.261, 7.524], [2.224, 2.341, 13.687], [1.829, 8.814, 12.138], [1.627, 2.932, 8.474], [8.802, 3.104, 6.953], [9.952, 9.504, 9.911], [5.395, 8.51, 7.458], [6.852, 3.969, 9.379], [9.184, 3.234, 10.529], [4.298, 6.849, 10.148], [9.749, 0.4, 6.944], [2.838, 5.842, 6.599], [2.24, 3.625, 9.808], [8.095, 6.406, 11.083], [6.558, 6.872, 11.356], [6.639, 9.308, 8.193], [1.596, 1.596, 6.254], [1.708, 3.337, 12.582], [2.412, 4.269, 6.314], [4.843, 8.725, 11.915], [7.113, 1.607, 10.634], [9.667, 7.594, 5.95], [8.064, 9.692, 5.435], [3.312, 5.689, 9.659], [0.899, 9.18, 9.195], [7.376, 5.182, 8.445], [8.29, 6.057, 9.496], [0.082, 3.641, 12.752], [3.825, 4.104, 9.62], [3.982, 6.727, 22.494], [3.652, 8.477, 24.305], [2.503, 10.227, 23.879], [6.461, 4.977, 24.259], [5.385, 6.767, 18.523], [8.905, 8.48, 24.302], [6.503, 10.231, 22.3], [8.095, 6.928, 18.545], [-0.16, 1.477, 22.773], [0.201, 6.833, 18.787], [5.096, 4.976, 22.781], [7.782, 8.438, 20.467], [2.506, 3.227, 23.877], [1.208, 4.983, 24.255], [7.822, 4.579, 17.096], [6.509, 6.721, 22.298], [2.525, 4.902, 19.803], [6.533, 10.052, 20.113], [3.979, 3.227, 22.486], [3.978, 10.23, 22.495], [9.231, 6.731, 22.489], [1.207, 1.477, 24.245], [8.904, 4.983, 24.306], [1.578, 10.274, 20.153], [2.725, 6.92, 17.988], [7.759, 6.728, 23.882], [5.094, 1.48, 22.784], [8.902, 1.473, 24.301], [7.758, 3.228, 23.887], [7.988, 10.15, 18.618], [1.254, 3.231, 22.293], [1.187, 3.254, 20.19], [3.799, 5.005, 18.102], [6.51, 3.228, 22.301], [2.367, 1.701, 19.711], [9.23, 3.231, 22.497], [0.016, 1.57, 20.666], [9.34, 5.203, 18.632], [9.224, 10.228, 22.484], [6.463, 8.477, 24.251], [0.943, 7.148, 16.746], [1.254, 10.224, 22.292], [1.258, 6.727, 22.293], [6.305, 3.341, 20.207], [6.676, 6.657, 20.163], [3.648, 1.482, 24.305], [3.97, 8.388, 18.917], [2.506, 6.726, 23.88], [-0.106, 3.49, 18.629], [6.726, 2.94, 17.108], [1.491, 6.652, 20.275], [9.991, 8.462, 16.968], [7.744, 4.879, 19.989], [0.139, 10.104, 18.906], [-0.155, 4.982, 22.778], [0.05, 5.07, 20.664], [1.211, 8.479, 24.249], [0.709, 1.398, 16.919], [0.083, 8.395, 20.716], [7.758, 10.227, 23.881], [6.46, 1.482, 24.26], [9.352, 8.557, 19.052], [5.25, 8.466, 20.613], [3.651, 4.973, 24.3], [-0.156, 8.481, 22.774], [5.092, 8.479, 22.781], [1.883, 8.598, 15.519], [2.626, 8.336, 20.409], [5.306, 5.074, 20.705], [5.436, 9.728, 18.409], [5.028, 3.804, 14.084], [5.221, 3.576, 18.475], [0.332, 3.607, 15.614], [5.272, 1.707, 16.263], [9.526, 1.411, 18.392], [2.404, 4.771, 12.8], [2.679, 9.696, 13.212], [7.258, 8.589, 15.51], [8.059, 1.542, 16.442], [6.569, 10.306, 16.622], [2.676, 3.756, 17.2], [6.945, 6.599, 16.663], [4.406, 1.754, 14.152], [4.028, 6.368, 13.994], [10.198, 10.28, 15.119], [7.477, 2.4, 18.863], [2.858, 1.475, 17.443], [2.805, 9.946, 18.5], [5.957, 8.154, 13.723], [5.642, 1.407, 20.643], [-0.423, 5.696, 16.766]]}, "run_times": ["melt and quench of 2 cells with the learned potential PET-MAD, 64 runs (163 atoms): 2,218 to 5,334 s each on 4 vCPUs (AMD EPYC, Intel Xeon).", "r²SCAN relaxation in VASP, 128 runs (163 atoms): 1,166 to 4,806 s each on 16 vCPUs (AMD EPYC, Intel Xeon).", "HSE06 single point in VASP, 4 runs (163 atoms): 1,309 to 2,585 s each on 16 vCPUs (AMD EPYC, Intel Xeon)."]}